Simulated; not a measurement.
{"formula": "SrTaO2N", "space_group": "Ima2", "property": "band gap", "method": {"name": "HSE06, without phonons or spin–orbit coupling, but for the values that name the coupling", "program": "dft", "known_error": "In our tests on 150 semiconductors to which it gave 1 to 4 eV, HSE06 missed the measured gap by 0.3 eV on average, and was up to about 1 eV too narrow in ionic ones."}, "notes": ["The change that spin–orbit coupling makes to the gap is from HSE06 made self-consistent with it.", "In our tests on 16 gaps under 4 eV, HSE06 with the coupling was 0.2 eV narrower than measured on average, and it can be 1 eV narrower in an ionic crystal.", "Coordinates of k are in the reciprocal axes of the conventional cell."], "values": {"band_gap_eV": 1.85, "gap_type": "direct", "valence_top_at": "Γ", "conduction_bottom_at": "Γ", "least_direct_gap_eV": 1.85, "band_gap_with_spin_orbit_eV": 1.76, "least_direct_gap_with_spin_orbit_eV": 1.76}, "measured": ["Measured on SrTaO2N (alloy, I4/mcm): band gap 2.2 eV.", "Measured on SrTaO2N (tetragonal perovskite, I4/mcm): band gap 2.1 eV (powder, diffuse reflectance).", "Measured on SrTaO2N (perovskite, I4/mcm): optical gap 2.1 eV (powder, 298 K, diffuse reflectance onset).", "Measured on SrTaO2N (perovskite, I4/mcm): optical gap 2.2 eV (diffuse reflectance).", "Measured on SrTaO2N (perovskite, I4/mcm): optical gap 2.1 eV (powder, from absorption onset wavelength, diffuse reflectance)."], "structure": {"cell": {"a": 5.714, "b": 5.743, "c": 7.978}, "sites": [["Sr", "4b", 0.25, 0.2473, 0], ["Ta", "4b", 0.25, 0.7335, 0.2466], ["O", "4a", 0, 0, 0.2096], ["O", "4b", 0.25, 0.6975, 0.9895], ["N", "4a", 0, 0, 0.7644]], "relaxed_in": "r²SCAN", "starting_structure": "a calculated one from the Alexandria database"}, "ground_state": {"method": "r²SCAN", "program": "dft", "energy_above_hull_meV_per_atom": 0, "band_gap_eV": 1.27, "band_gap_with_spin_orbit_eV": 1.16, "magnetic_order": "none"}, "notes_on_the_results": {"notes": ["The valence bands are as high at a point near k = (0, 0, 0.23), to within 0.01 eV."]}, "run_times": {"this_property": ["HSE06 single point with band energies, 2 runs (10 atoms): 10 s (3×3×3 k-mesh, bands at 3 k-points) and 37 s (5×5×5 k-mesh, bands at 8 k-points) on 16 vCPUs (Intel Xeon).", "HSE06+SOC single point with band energies (10 atoms, 3×3×3 k-mesh, bands at 3 k-points): 61 s on 16 vCPUs (Intel Xeon).", "Together these used 29 vCPU-minutes."]}}